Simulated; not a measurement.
{"title": "On amorphous SiO₂ with 4.1 F per nm², one Si atom takes 1 hfac in exchange for the surface's halide", "sort": "ligand exchange", "process": "A model of a step in thermal atomic layer etching. Materials and reagents are varied systematically, so this pair needn't be a known or workable etch.", "surface": "amorphous SiO₂ with 4.1 F per nm². The reacting atom is one of the top Si atoms, chosen for its bonds to F. It starts with 3 O and 1 F as neighbours, of which 1 F is terminal.", "notation": "Each energy is that of its equation's right side less the left, so it's negative where energy is released. What isn't in square brackets is a gas. hfac is hexafluoroacetylacetonate.", "series": [{"series": "On fluorides and fluorinated surfaces, a metal atom takes 1 hfac in exchange for the surface's halide", "what_changes": "the surface", "here": "amorphous SiO₂ with 4.1 F per nm²"}, {"series": "On amorphous SiO₂ with 4.1 F per nm², one Si atom takes 1 of an anionic ligand in exchange for the surface's halide", "what_changes": "the ligand", "here": "hfac"}], "method": {"slab": "The slab was cut from a glass that the learned potential PET-MAD-S 1.6 quenched from the melt, and that r²SCAN+rVV10 relaxed to zero stress. Its lower part is held, and the cut bonds there are capped with H or OH. That potential chose which silanols to condense, and annealed the top, and r²SCAN+rVV10 then chose among several forms. F took the place of every silanol's OH, and one Si bears two. A search with that potential then led to a lower form of its top, which DFT confirmed and relaxed. For this record DFT relaxed all but the 43 held atoms of the slab's 95 (Si₂₉H₆O₅₄F₆), in a periodic cell of 12.05 by 12.04 Å at 91° (1.45 nm²) that is 30 Å high.", "dft": "Plane-wave PAW DFT in our DFT code, with a cutoff of 570 eV (around which the plane waves fade out), the Γ point alone, Gaussian smearing of 0.02 eV and a dipole correction. Each gas is one molecule in a box, at the same cutoff. Structures were converged on r²SCAN+rVV10's own forces, to 0.03 eV/Å unless a doubt says otherwise, by our optimiser, in which a learned potential only chooses the next point. Each energy is then a single point with a search for lower electronic states, magnetic ones included. The values in HSE06-D3(BJ), rev-vdW-DF2, RPBE and ωB97M-V are such single points on r²SCAN+rVV10's structures, and not those methods' own minima or saddles. RPBE has no dispersion term, so can put a state that dispersion binds, as it does a large adsorbed molecule, far too high.", "search": "Each changed surface was searched with the potential PET-MAD-S 1.6, learned from r²SCAN without spin, with D3(BJ) added, in 144 relaxations from random starts, short hot dynamics, ligands placed anew and hops of anions. Only forms in which every ligand is whole and bonded to the reacting atom, and no other metal atom has moved by over 1.6 Å, were counted. Molecules' shapes and spins were searched with the learned potential OrbMol-v2. DFT relaxed the lowest one or few of each, and its own lowest is given. A lower form may exist."}, "known_errors": ["This sort missed our check against the temperatures at which chlorosilanes and TiCl₄ begin to etch fluoride powders, which tests only an order. Over 17 cases, the energy of an atom's whole removal from one flat face in r²SCAN+rVV10 put 28 of 38 like pairs (74%) in the measured order, where the mark was 75% and chance gives 50%. Those cases rest on seven slabs, and no other ligand or sort of surface was tested.", "A search with twice the effort and another seed led DFT to a form of one of the changed surfaces over 0.1 eV lower in 11 of 46 repeated cases (by up to 1.33 eV). Those repeats were made without any deeper search. On halides, slabs with 1.5 to 2.1 times the atoms changed 12 cases' energies by 0.076 eV on average (2.1% of their mean size), and by at most 0.22. VASP, on the same structures and where it found the same total moments, changed 26 cases' energies by 0.035 eV on average (1.3% of their mean size), and by at most 0.18. A finer k-mesh changed 24 cases' energies by 0.007 eV on average (0.2% of their mean size), and by at most 0.08.", "With two or more ligands on the atom, one search alone can miss a far lower form. ", "Molecules and crystals passed our check of the changes between like cases, against measured or tabulated enthalpies, which include the vibrations that these energies lack. r²SCAN+rVV10's mean errors, with their shares of the enthalpies' mean size, were 0.17 eV (5%) for 19 sublimations of halides, 0.10 eV (9%) for 13 gaseous dimers and adducts, 0.31 eV (33%) for 9 gas reactions that each exchange two to four F for Cl (half of it from InF₃ alone) and 0.33 eV (35%) for 4 reactions that form gaseous acetylacetonates. In the first two groups its values mostly lie above the enthalpies. On r²SCAN+rVV10's structures the four shares were 4, 8, 50 and 52% in HSE06-D3(BJ); 11, 10, 39 and 46% in rev-vdW-DF2; 43, 42, 41 and 53% in RPBE; 4, 5, 35 and 24% in ωB97M-V.", "Energies are electronic ones, extrapolated to no smearing, with no zero-point, thermal or entropy terms and no spin–orbit coupling. They hold for this slab and coverage, and the slab's size wasn't varied for this case.", "These are differences between minima. No barrier was calculated, nor any decomposition of the ligands, and each gas is the one written molecule, though some would condense or form larger ones."], "values": [{"quantity": "energy to take up the last ligand from its acid", "definition": "[the starting surface] + Hhfac → [the surface with 1 hfac on its Si atom and 1 F fewer] + HF", "eV": {"r²SCAN+rVV10": 0.74, "HSE06-D3(BJ)": 0.72, "rev-vdW-DF2": 0.82, "RPBE": 1.38, "ωB97M-V": 0.57}, "agreement": "The 4 methods with dispersion agree on the sign, and span 0.25 eV, or 34% of r²SCAN+rVV10's value. RPBE, without dispersion, has the same sign as r²SCAN+rVV10."}], "states": {"about": "All of these are r²SCAN+rVV10's, unless a key names another method. An atom's number is its place in the cell, and a bonded neighbour is any atom within about 1.3 times the sum of the covalent radii. A slab's gap and edges are those of the whole thin slab at its k-points, surface states and underside included, so they aren't the material's own. The dipole is the whole cell's, and is positive where its positive end is on top. Numbers differ from state to state. Positions are those of the reacting atom, its ligands and their bonded neighbours, or of the atoms around a vacancy, with the vacuum along +z.", "each": [{"state": "the starting surface", "formula": "Si₂₉H₆O₅₄F₆", "bonded_neighbours_Å": {"Si75": "F90 1.56, O89 1.61, O80 1.61, O73 1.61"}, "bonds_that_tie_it_to_the_surface_Å": {"Si75": [1.61, 1.61, 1.61]}, "bader_charges_e": {"Si75": 3.37}, "gap_eV": {"r²SCAN+rVV10": 6.57, "HSE06-D3(BJ)": 7.71}, "band_edges_from_the_vacuum_eV": {"r²SCAN+rVV10": {"highest_filled": -9.01, "lowest_empty": -2.44}, "HSE06-D3(BJ)": {"highest_filled": -9.99, "lowest_empty": -2.28}}, "dipole_e_Å": -1.03, "positions_Å": "O73 2.73 8.65 15.10; Si75 1.74 7.45 15.52; O80 0.31 8.04 15.96; O89 1.54 6.39 14.32; F90 2.35 6.68 16.74"}, {"state": "the surface with 1 hfac on its Si atom and 1 F fewer", "formula": "Si₂₉C₅H₇O₅₆F₁₁", "other_starts_relaxed_by_dft_lie_higher_by_eV": [0.08, 0.08, 0.13], "bonded_neighbours_Å": {"Si75": "O89 1.60, O73 1.61, O80 1.61, O95 1.64"}, "bonds_that_tie_it_to_the_surface_Å": {"Si75": [1.6, 1.61, 1.61]}, "ligands'_bonds_to_metal_atoms_Å": ["hfac: O95–Si75 1.64"], "rise_from_its_starting_place_Å": 0.02, "bader_charges_e": {"Si75": 3.37, "O95": -1.42, "O107": -1.14, "sum over the ligands": -0.86}, "gap_eV": {"r²SCAN+rVV10": 3.4, "HSE06-D3(BJ)": 4.79}, "band_edges_from_the_vacuum_eV": {"r²SCAN+rVV10": {"highest_filled": -7.38, "lowest_empty": -3.98}, "HSE06-D3(BJ)": {"highest_filled": -8.37, "lowest_empty": -3.58}}, "dipole_e_Å": -0.82, "positions_Å": "O73 2.91 8.53 15.25; Si75 1.82 7.38 15.54; O80 0.40 8.04 15.92; O89 1.59 6.37 14.32; O95 2.28 6.50 16.84; C96 3.21 6.67 17.78; C97 2.60 7.08 19.10; F98 1.72 6.16 19.52; F99 1.93 8.24 18.95; F100 3.51 7.24 20.06; C101 4.53 6.49 17.63; C102 5.16 6.09 16.38; C103 6.70 5.92 16.50; F104 7.00 5.02 17.44; F105 7.27 7.08 16.86; F106 7.24 5.53 15.34; O107 4.60 5.90 15.32; H108 5.16 6.63 18.50"}, {"state": "Hhfac", "formula": "C₅H₂O₂F₆", "bonded_neighbours_Å": {"H1": "O14 1.01"}, "bader_charges_e": {"H1": 0.65, "O14": -1.16}}, {"state": "HF", "formula": "HF", "bonded_neighbours_Å": {"H1": "F2 0.92"}, "bader_charges_e": {"H1": 0.72, "F2": -0.72}}]}, "notes_on_the_results": {"doubts": ["This is one patch of 1.5 nm² of one glass, whose sites differ from each other and from other patches'. It has strained small rings, and hollows about 5 Å deep. Its highest filled level lies at its back."]}, "run_times": ["r²SCAN+rVV10 relaxation in our DFT code, with the learned potential PET-MAD choosing the steps, 5 runs (95 to 108 atoms): 55 to 123 s each on 16 vCPUs (AMD EPYC, Intel Xeon).", "r²SCAN+rVV10 single point in our DFT code, with a search for lower electronic states, 5 runs (95 to 108 atoms): 70 to 196 s each on 16 vCPUs (AMD EPYC, Intel Xeon).", "search for low forms with the learned potential PET-MAD and D3(BJ) (95 atoms): 1,402 s on 32 vCPUs (Intel Xeon).", "rev-vdW-DF2 single point in our DFT code, with a search for lower electronic states, 2 runs (95 to 108 atoms): 51 to 52 s each on 16 vCPUs (AMD EPYC).", "RPBE single point in our DFT code, with a search for lower electronic states, 2 runs (95 to 108 atoms): 36 to 41 s each on 16 vCPUs (AMD EPYC).", "HSE06-D3(BJ) single point in our DFT code, with a search for lower electronic states, 2 runs (95 to 108 atoms): 13 to 14 s each on one H200.", "ωB97M-V single point in our DFT code, with a search for lower electronic states, 2 runs (95 to 108 atoms): 22 to 36 s each on one H200.", "search for low forms with the learned potential PET-MAD and D3(BJ) (108 atoms): 1,653 s on 16 vCPUs (AMD EPYC).", "search for a molecule's low forms with the learned potential OrbMol-v2, 2 runs (2 to 15 atoms): 16 to 82 s each on 8 vCPUs (AMD EPYC).", "r²SCAN+rVV10 relaxation of a molecule in our DFT code, with the learned potential OrbMol-v2 choosing the steps, 2 runs (2 to 15 atoms): 12 to 27 s each on 16 vCPUs (AMD EPYC).", "r²SCAN+rVV10 single point of a molecule in our DFT code, with a search for lower electronic states (15 atoms): 29 s on 16 vCPUs (AMD EPYC).", "rev-vdW-DF2 single point of a molecule in our DFT code, with a search for lower electronic states (15 atoms): 20 s on 16 vCPUs (AMD EPYC).", "RPBE single point of a molecule in our DFT code, with a search for lower electronic states (15 atoms): 13 s on 16 vCPUs (AMD EPYC).", "HSE06-D3(BJ) single point of a molecule in our DFT code, with a search for lower electronic states (15 atoms): 19 s on one H200.", "ωB97M-V single point of a molecule in our DFT code, with a search for lower electronic states (15 atoms): 22 s on one H200.", "r²SCAN+rVV10 single point of a molecule in our DFT code, with a search for lower electronic states (2 atoms): 32 s on 8 vCPUs (AMD EPYC).", "rev-vdW-DF2 single point of a molecule in our DFT code, with a search for lower electronic states (2 atoms): 18 s on 8 vCPUs (AMD EPYC).", "RPBE single point of a molecule in our DFT code, with a search for lower electronic states (2 atoms): 9 s on 8 vCPUs (AMD EPYC).", "HSE06-D3(BJ) single point of a molecule in our DFT code, with a search for lower electronic states (2 atoms): 19 s on 8 vCPUs (AMD EPYC).", "ωB97M-V single point of a molecule in our DFT code, with a search for lower electronic states (2 atoms): 66 s on 8 vCPUs (AMD EPYC)."]}